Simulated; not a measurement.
{"molecule": "LaCp2Br", "what": "The cross section and rate for the ionisation of bromobis(cyclopentadienyl)lanthanum by electrons, with its polarisability, in the gas", "formula": "C10H10BrLa", "ligands": {"Cp": "cyclopentadienyl"}, "about": "Each species is calculated as one molecule in vacuum, in its lowest form found. Molecules are chosen to fill series, and some have never been made.", "series": ["The ions of MCp2Br, in the gas", "The ions of LaCp2X, in the gas", "The ions of LaCp₃₋ₙBrₙ, in the gas"], "method": {"structure": "The lowest form found of the neutral, a singlet, from starts that the learned potential OrbMol-v2 proposed. It was relaxed in ωB97X-D3(BJ), in PySCF.", "cross_section": "The binary-encounter-Bethe (BEB) model of Kim and Rudd (Phys. Rev. A 50, 3954), a formula with no fitted constant, on the binding and kinetic energies of Hartree–Fock orbitals from PySCF 2.15.1. Those are in def2-TZVP. The level with the largest share (79%) of the orbital that ωB97X-D3(BJ)'s ion lacks is moved to ωB97M-V's vertical ionisation energy, as is any that lies above that, and the others keep Hartree–Fock's energies, which are often too deep. The rates depend strongly on those levels, so they're rougher than the peak. It's the total over all the ions that a collision gives, but leaves out excitation followed by autoionisation. Orbitals of like energies are listed together. Atoms beyond Ne have that basis uncontracted, and SBKJC core potentials, after Huo and Kim (Chem. Phys. Lett. 319, 576). Ionisation from those cores is left out.", "on_G₀W₀'s_levels": "The same sum, on ωB97X-D3(BJ)'s orbitals in that basis, with their binding energies from PySCF's G₀W₀ (density-fitted, by analytic continuation), and with no level moved. Each estimates a band of the photoelectron spectrum, without spin–orbit coupling, though beyond about 20 eV a real band often breaks up into satellites. Levels that DFT puts deeper than 40 eV only keep DFT's energies, and are marked so. A level's make-up is Löwdin's, in the free atoms' orbitals.", "dipole_and_polarisability": "ωB97M-V without its VV10 term, in PySCF, with all electrons in x2c-TZVPPall and diffuse functions. The polarisability is the electronic part alone, from the dipole in small static fields."}, "checks_against_measurements": ["On 1 measured peak cross section of a transition metal's compound, BEB on Hartree–Fock's levels is off by 0.30 Å² (2.0%), but that is too few to judge. BEB on G₀W₀'s levels is off by 9.7%.", "The rates, and the cross sections away from the peak, aren't checked.", "On 23 measured first photoelectron bands of transition metals' compounds (mostly closed shells), G₀W₀ is off by a mean of 0.25 eV (2.6%) and at most 0.7 eV, which passes the limit of 5% that was set beforehand. Their deeper levels aren't checked.", "On 16 measured polarisabilities (of hydrides, halides, three metallocenes and OsO4), ωB97M-V is off by a mean of 0.31 Å³ (3.6%), which passes the limit of 6% that was set beforehand, as do its trends. It had no case like this one, so this counts as unchecked."], "vertical_ionisation_energy_eV": {"ωB97M-V": 8.6, "PBE0-D3(BJ)": 8.17, "r²SCAN-D4": 7.96, "B2GP-PLYP-D3(BJ)": 8.54}, "Hartree–Fock_orbitals_[binding_eV,kinetic_eV,electrons]": [[8.7, 28.7, 2, "moved to the ionisation energy"], [8.8, 28.2, 2], [9.2, 27.3, 2], [9.4, 27.1, 2], [10.2, 16.9, 4], [10.8, 19.6, 2], [13.8, 27.3, 2], [14.6, 36.5, 8], [14.7, 24.8, 2], [15.2, 34.2, 8], [19.4, 25.8, 4], [20.4, 35.4, 8], [25.3, 20.7, 2], [26.2, 39.4, 8], [27.4, 28.3, 2], [28.2, 25.4, 2], [28.4, 22.6, 2], [32.4, 35.6, 4], [48.6, 16.9, 2], [305.8, 435.9, 20]], "BEB_cross_section_Å²": {"10 eV": 0.754, "12 eV": 3.07, "15 eV": 6.56, "20 eV": 12.9, "30 eV": 21.7, "50 eV": 29.0, "70 eV": 30.2, "100 eV": 29.1, "200 eV": 22.7, "500 eV": 13.1, "1000 eV": 7.91}, "its_peak": {"eV": 70, "Å²": 30.2}, "BEB_rate_coefficient_for_Maxwellian_electrons_m³_per_s": {"kT = 2 eV": {"value": 1.4e-15, "with_the_methods'_highest_and_lowest_ionisation_energies": [1.4e-15, 1.6e-15]}, "kT = 3 eV": {"value": 9.3e-15, "with_the_methods'_highest_and_lowest_ionisation_energies": [9.3e-15, 1e-14]}, "kT = 5 eV": {"value": 5.1e-14, "with_the_methods'_highest_and_lowest_ionisation_energies": [5.1e-14, 5.3e-14]}, "kT = 10 eV": {"value": 2.3e-13, "with_the_methods'_highest_and_lowest_ionisation_energies": [2.3e-13, 2.4e-13]}}, "on_G₀W₀'s_levels": {"G₀W₀_levels_[binding_eV,kinetic_eV,electrons,make-up]": [[8.5, 29.4, 2, "76% C 2p, 20% Br 4p"], [8.7, 29.7, 2, "91% C 2p"], [8.9, 28.0, 2, "74% C 2p"], [9.2, 28.7, 2, "83% C 2p"], [9.7, 17.8, 4, "81% Br 4p"], [10.1, 20.6, 2, "69% Br 4p"], [12.6, 29.2, 2, "86% C 2p"], [13.2, 37.0, 8, "78% C 2p"], [13.4, 26.1, 2, "86% C 2p"], [13.8, 34.9, 8, "71% C 2p, 26% H 1s"], [17.6, 26.2, 4, "57% C 2p, 30% H 1s"], [18.1, 36.2, 8, "48% C 2p, 25% C 2s"], [22.1, 28.7, 4, "42% Br 4s, 27% C 2s"], [22.5, 41.8, 6, "54% C 2s, 29% C 2p"], [24.5, 31.3, 2, "70% La 5p"], [25.5, 24.9, 4, "82% La 5p"], [27.4, 33.3, 4, "50% C 2s, 22% C 2p"], [44.0, 17.2, 2, "95% La 5s", "DFT's"], [279.8, 435.4, 20, "99% C 1s", "DFT's"]], "BEB_cross_section_Å²": {"10 eV": 1.0, "12 eV": 3.63, "15 eV": 8.1, "20 eV": 15.4, "30 eV": 25.5, "50 eV": 33.2, "70 eV": 34.3, "100 eV": 32.7, "200 eV": 25.3, "500 eV": 14.5, "1000 eV": 8.73}, "its_peak": {"eV": 68, "Å²": 34.3}, "BEB_rate_coefficient_for_Maxwellian_electrons_m³_per_s": {"kT = 2 eV": 1.7e-15, "kT = 3 eV": 1.1e-14, "kT = 5 eV": 6.1e-14, "kT = 10 eV": 2.7e-13}, "agreement": "Its first level, at 8.54 eV, is 1% below ωB97M-V's vertical ionisation energy without its spin–orbit shift. Its peak is 13% above that on Hartree–Fock's levels, and its rate at kT = 3 eV is 21% above theirs."}, "in_ωB97M-V": {"dipole_moment_D": 3.81, "mean_polarisability_Å³": 25.2}, "atoms_in_ωB97X-D3(BJ)_Å": "La 0.000 0.000 0.000; C -1.170 2.081 -1.430; C -1.212 2.495 -0.079; C 0.121 2.740 0.351; C 0.985 2.486 -0.742; C 0.190 2.068 -1.839; H -2.032 1.818 -2.045; H -2.116 2.618 0.522; H 0.423 3.105 1.335; H 2.070 2.605 -0.744; H 0.555 1.823 -2.839; C 1.927 -1.980 0.266; C 1.215 -2.011 1.487; C 1.495 -0.807 2.186; C 2.392 -0.039 1.400; C 2.654 -0.759 0.209; H 1.930 -2.768 -0.490; H 0.559 -2.815 1.825; H 1.122 -0.541 3.178; H 2.819 0.927 1.673; H 3.329 -0.448 -0.591; Br -2.271 -1.598 -0.327", "run_times": ["ωB97X-D3(BJ) relaxations of a neutral species, with its vibrations, and its single points in four functionals and with spin–orbit coupling, and its ions at that structure, its Hartree–Fock orbitals and its dipole in small fields, in PySCF (22 atoms): 2,430 s on 16 vCPUs (Intel Xeon).", "ωB97X-D3(BJ) single points of a neutral and its cation, with the neutral's Hartree–Fock orbitals and G0W0 levels, in PySCF (22 atoms): 497 s on 16 vCPUs (Intel Xeon)."]}